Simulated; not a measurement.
{"formula": "C3H9Cl2N5", "space_group": "P-1", "property": "electric field gradients and quadrupole couplings", "method": {"name": "r²SCAN+rVV10", "program": "dft", "known_error": "In our tests on 74 crystals, 83 quadrupole couplings of various elements lay typically 10% from the measured ones, and within 25% four times in five, though small ones can be far off."}, "notes": ["The gradients are for atoms at rest. Vzz is the tensor's principal value of largest size. A coupling is the size of eQVzz/h, for the isotope's tabulated quadrupole moment Q (Stone, IAEA, INDC(NDS)-0833, 2021). A site's number counts its element's sites in the structure's order.", "Our tests had no ²H, and no ¹⁴N in a molecule. Where water or a CH₃, NH₃ or NH₄ group turns, a measured coupling is an average, and can be far smaller.", "The remaining notes are on the crystal's structure and ground state.", "In a crystal of molecules, the gap in r²SCAN+rVV10 was typically 35 to 45% narrower than by G₀W₀ in our tests."], "caution": "Some of these results are doubtful; see the notes after them.", "values": {"sites": {"C1": {"Vzz_1e21_V_per_m2": -2.45, "asymmetry": 0.82}, "C2": {"Vzz_1e21_V_per_m2": 0.85, "asymmetry": 0.35}, "C3": {"Vzz_1e21_V_per_m2": -2.32, "asymmetry": 0.68}, "H1": {"Vzz_1e21_V_per_m2": 2.74, "asymmetry": 0.23, "isotope": "2H", "quadrupole_coupling_size_MHz": 0.19, "highest_NQR_line_MHz": 0.153}, "H2": {"Vzz_1e21_V_per_m2": 2.23, "asymmetry": 0.08, "isotope": "2H", "quadrupole_coupling_size_MHz": 0.154, "highest_NQR_line_MHz": 0.119}, "H3": {"Vzz_1e21_V_per_m2": 3.02, "asymmetry": 0.12, "isotope": "2H", "quadrupole_coupling_size_MHz": 0.209, "highest_NQR_line_MHz": 0.163}, "H4": {"Vzz_1e21_V_per_m2": 3.4, "asymmetry": 0.19, "isotope": "2H", "quadrupole_coupling_size_MHz": 0.235, "highest_NQR_line_MHz": 0.187}, "H5": {"Vzz_1e21_V_per_m2": 3.58, "asymmetry": 0.17, "isotope": "2H", "quadrupole_coupling_size_MHz": 0.248, "highest_NQR_line_MHz": 0.196}, "H6": {"Vzz_1e21_V_per_m2": 2.79, "asymmetry": 0.26, "isotope": "2H", "quadrupole_coupling_size_MHz": 0.193, "highest_NQR_line_MHz": 0.157}, "H7": {"Vzz_1e21_V_per_m2": 2.44, "asymmetry": 0.07, "isotope": "2H", "quadrupole_coupling_size_MHz": 0.169, "highest_NQR_line_MHz": 0.129}, "H8": {"Vzz_1e21_V_per_m2": 2.38, "asymmetry": 0.06, "isotope": "2H", "quadrupole_coupling_size_MHz": 0.164, "highest_NQR_line_MHz": 0.126}, "H9": {"Vzz_1e21_V_per_m2": 2.94, "asymmetry": 0.21, "isotope": "2H", "quadrupole_coupling_size_MHz": 0.203, "highest_NQR_line_MHz": 0.163}, "N1": {"Vzz_1e21_V_per_m2": -10.2, "asymmetry": 0.79, "isotope": "14N", "quadrupole_coupling_size_MHz": 5.02, "highest_NQR_line_MHz": 4.76}, "N2": {"Vzz_1e21_V_per_m2": -8.53, "asymmetry": 0.29, "isotope": "14N", "quadrupole_coupling_size_MHz": 4.22, "highest_NQR_line_MHz": 3.47}, "N3": {"Vzz_1e21_V_per_m2": 7.27, "asymmetry": 0.1, "isotope": "14N", "quadrupole_coupling_size_MHz": 3.59, "highest_NQR_line_MHz": 2.78}, "N4": {"Vzz_1e21_V_per_m2": -10.3, "asymmetry": 0.75, "isotope": "14N", "quadrupole_coupling_size_MHz": 5.08, "highest_NQR_line_MHz": 4.76}, "N5": {"Vzz_1e21_V_per_m2": -12.6, "asymmetry": 0.71, "isotope": "14N", "quadrupole_coupling_size_MHz": 6.22, "highest_NQR_line_MHz": 5.77}, "Cl1": {"Vzz_1e21_V_per_m2": -2.64, "asymmetry": 0.43, "Vzz_axis": "at 76° to the line to its nearest atom, an H", "isotope": "35Cl", "quadrupole_coupling_size_MHz": 5.21, "highest_NQR_line_MHz": 2.69}, "Cl2": {"Vzz_1e21_V_per_m2": -1.07, "asymmetry": 0.98, "isotope": "35Cl", "quadrupole_coupling_size_MHz": 2.11, "highest_NQR_line_MHz": 1.21}}}, "structure": {"cell": {"a": 5.133, "b": 6.851, "c": 11.676, "alpha": 75.16, "beta": 81.67, "gamma": 88.23}, "sites": [["C", "2i", 0.045, 0.2813, 0.3688], ["C", "2i", 0.2257, 0.1868, 0.2985], ["C", "2i", 0.4104, 0.3344, 0.2385], ["H", "2i", -0.0072, 0.5893, 0.3547], ["H", "2i", 0.1344, 0.8401, 0.928], ["H", "2i", 0.2192, 0.0321, 0.2943], ["H", "2i", 0.2392, 0.9309, 0.5637], ["H", "2i", 0.2945, 0.7138, 0.5134], ["H", "2i", 0.2863, 0.5475, 0.892], ["H", "2i", 0.3181, 0.9813, 0.8041], ["H", "2i", 0.4658, 0.8622, 0.9273], ["H", "2i", 0.4775, 0.6118, 0.2737], ["N", "2i", 0.1271, 0.4736, 0.3552], ["N", "2i", 0.1748, 0.7941, 0.5606], ["N", "2i", 0.32, 0.8527, 0.8749], ["N", "2i", 0.3405, 0.5132, 0.2639], ["N", "2i", 0.3545, 0.6784, 0.8301], ["Cl", "2i", 0.2247, 0.2325, 0.9728], ["Cl", "2i", 0.3139, 0.2045, 0.6404]], "relaxed_in": "r²SCAN+rVV10", "starting_structure": "a measured one from the Crystallography Open Database"}, "ground_state": {"method": "r²SCAN+rVV10", "program": "dft", "energy_above_hull_meV_per_atom": 206, "magnetic_order": "none"}, "notes_on_the_results": {"notes": ["By Löwdin's projections, Cl1's p orbital along the axis of Vzz holds 1.94 electrons, and the two across it 1.87 each on average; Cl2's p orbital along the axis of Vzz holds 1.91 electrons, and the two across it 1.88 each on average. These counts move charge from anions to cations, so they compare only between sites with like neighbours, and to about 0.03 electron. In our tests an imbalance of under 0.2 electron followed the gradient poorly.", "Where the asymmetry is near 1, Vzz's sign and axis say little."]}, "run_times": {"this_property": ["r²SCAN+rVV10 single point with electric field gradients (38 atoms, 108 k-points): 15 s on 16 vCPUs (AMD EPYC).", "r²SCAN+rVV10 single point (38 atoms, 108 k-points): 26 s on 16 vCPUs (AMD EPYC).", "Together these used 11 vCPU-minutes."]}}